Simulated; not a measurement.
{"formula": "Sc2ZrCu3Al3", "space_group": "Amm2", "property": "orbital make-up of the electronic states", "method": {"name": "r²SCAN, with Löwdin's projections of the states", "program": "our DFT code", "known_error": "In our tests on 61 crystals, our DFT code and VASP agreed within 0.05 eV on a centre and 1 point on a share nine times in ten, but another choice of orbitals often changes a share by 10 to 60% of itself, and typically moves a centre by 0.1 eV, or by 0.3 for an early metal's d and 0.7 for a metal's p."}, "notes": ["Our DFT code projects the states on free atoms' orbitals, made orthogonal by Löwdin's method, and our own script averages over energy, so counts and shares are approximate.", "A shell's centre is the mean energy of the middle 80% of its filled states, over all its element's atoms, and its marks are the means around their 10% and 90% points. Its count includes its share of the bonds, so a formally empty shell has one too.", "Energies are from the Fermi level, and states are counted down to −12 eV, or −17 for Sc 3d, Zr 4d and Al 3p. A shell may have gaps between its marks, so its centre is a mean and needn't be a level. Weight in a distant band can pull a mark far out, and the centre too.", "Densities of states are of both spins, and are converged to about 5%, except beside narrow peaks and in dips. Those at the Fermi level are averaged over about 0.1 eV, so beside a steep edge they take in its tail.", "The rest of the states lies in shells that aren't named, such as most elements' outer s, or in no orbital, as between the atoms. Most metals' empty p shells aren't projected on, so their neighbours' counts and shares take in part of that weight.", "The d shell of Sc is wide enough to take in part of the neighbours' states, so its weight in the filled states and at the Fermi level can be too high."], "values": {"filled_shells": {"Sc 3d": {"electrons_per_atom": 1.8, "centre_eV": -1.85, "lower_mark_eV": -4.7, "upper_mark_eV": -0.2}, "Zr 4d": {"electrons_per_atom": 3.2, "centre_eV": -1.97, "lower_mark_eV": -4.9, "upper_mark_eV": -0.3}, "Cu 3d": {"electrons_per_atom": 9.7, "centre_eV": -3.67, "lower_mark_eV": -4.3, "upper_mark_eV": -2.9}, "Al 3p": {"electrons_per_atom": 2.7, "centre_eV": -2.82, "lower_mark_eV": -6.3, "upper_mark_eV": -0.5}}, "states_at_the_fermi_level_per_eV_per_atom": 0.5, "mean_states_per_eV_per_atom_in_ranges_from_the_fermi_level": {"−1.5 to 0 eV": 0.61, "−0.3 to 0 eV": 0.6, "0 to 0.3 eV": 0.45, "0 to 1.5 eV": 0.59}, "shares_at_the_fermi_level_percent": {"Sc 3d": 35, "Zr 4d": 23, "Al 3p": 20, "Cu 3d": 6, "the rest": 15}, "states_at_the_fermi_level_per_eV_per_atom_of_its_element": {"Sc 3d": 0.79, "Zr 4d": 1.05, "Cu 3d": 0.093, "Al 3p": 0.3}}, "structure": {"cell": {"a": 3.816, "b": 11.669, "c": 6.681}, "sites": [["Sc", "4d", 0, 0.2071, 0], ["Zr", "2a", 0, 0, 0.3781], ["Cu", "2a", 0, 0, 0.7956], ["Cu", "4e", 0.5, 0.1675, 0.293], ["Al", "2b", 0.5, 0, 0.0398], ["Al", "4e", 0.5, 0.1209, 0.6696]], "relaxed_in": "r²SCAN", "starting_structure": "a calculated one from the Open Quantum Materials Database"}, "ground_state": {"method": "r²SCAN", "program": "our DFT code", "energy_above_hull_meV_per_atom": 1, "magnetic_order": "none"}, "notes_on_the_results": {"notes": ["Within 1.5 eV of the Fermi level the density of states, per eV and atom and averaged over about 0.1 eV, is highest (0.98) at +1.15 eV. Within 1.5 eV of the Fermi level it is lowest (0.34) at +0.65 eV."]}, "run_times": {"this_property": ["Our DFT code, r²SCAN single point with density of states (9 atoms, 324 k-points, 2,448-point k-mesh for the density of states): 33 s on 16 vCPUs (AMD EPYC)."]}}